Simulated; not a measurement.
{"formula": "C6H4F3N", "space_group": "P2_12_12_1", "property": "refractive index and optical absorption", "method": {"name": "r²SCAN+rVV10 by independent particles, moved to HSE06's gap, without excitons, local fields, phonons or spin–orbit coupling", "program": "dft", "known_error": "In our tests on three crystals of molecules or rare-gas atoms the refractive index was 6 to 9% too high, partly because their relaxed cells are denser than the measured ones."}, "notes": ["Local fields, which are strong in a molecule or a molecular ion, would lower the index most along its bonds, and can halve the birefringence.", "The onsets rest on HSE06's gap, which is too narrow in such crystals, and leave out excitons, which lower a real edge and so take back much of that error, or reverse it. In our two tests, that gap lay 0.3 and 0.4 eV above the measured edge of absorption.", "The remaining notes are on the crystal's structure and ground state.", "In a crystal of molecules, the gap in r²SCAN+rVV10 was typically 35 to 45% narrower than by G₀W₀ in our tests."], "structure": {"cell": {"a": 3.754, "b": 6.045, "c": 24.662}, "sites": [["C", "4a", 0.0383, 0.2233, 0.1207], ["C", "4a", 0.1158, 0.1551, 0.6553], ["C", "4a", 0.1134, 0.0619, 0.0819], ["C", "4a", 0.1295, 0.2059, 0.1747], ["C", "4a", 0.2104, 0.124, 0.6018], ["C", "4a", 0.1981, -0.0147, 0.6908], ["H", "4a", -0.0238, 0.3025, 0.6682], ["H", "4a", 0.0064, 0.9437, 0.007], ["H", "4a", 0.064, 0.3356, 0.2032], ["H", "4a", 0.1662, 0.6961, 0.4812], ["N", "4a", 0.0331, 0.0872, 0.0275], ["F", "4a", 0.1379, 0.9045, 0.3966], ["F", "4a", 0.1285, 0.2824, 0.565], ["F", "4a", 0.1022, 0.006, 0.7434]], "relaxed_in": "r²SCAN+rVV10", "starting_structure": "a measured one from the Crystallography Open Database"}, "values": {"refractive_index_at_long_wavelengths": 1.7, "electronic_permittivity": 2.89, "refractive_index_at_589_nm": 1.74, "refractive_index_at_589_nm_by_polarisation": {"along a": 1.55, "along b": 1.76, "along c": 1.9}, "birefringence_at_long_wavelengths": 0.308, "birefringence_at_589_nm": 0.344, "abbe_number": 23, "onset_of_direct_absorption_at_1_per_μm_eV": 4.75, "onset_above_band_gap_eV": 0.07, "onset_of_direct_absorption_at_10_per_μm_eV": 4.91, "direct_absorption_at_589_nm_per_μm": 0, "efficiency_of_an_ideal_solar_cell_0.5_μm_thick_by_direct_absorption_percent": 0.0}, "ground_state": {"method": "r²SCAN+rVV10", "program": "dft", "energy_above_hull_meV_per_atom": 311, "magnetic_order": "none"}, "notes_on_the_results": {"notes": ["Every transition is moved up by 0.89 eV, which makes the least direct gap 4.70 eV, as in HSE06. That is also its band gap, to within 0.02 eV.", "The transition across r²SCAN+rVV10's least direct gap, at Γ, is weak: its Kane energy 2|p|²/m is 0.14 eV, as a mean over polarisations (0.41 along a, 0.00 along b and 0.00 along c). That is summed over the 2 transitions within about 0.03 eV of the lowest. The first transition at that point whose mean Kane energy is 1 eV or more lies 0.52 eV higher.", "Some polarisation reaches 1 per μm at 4.71 eV, and at 4.80 eV all of them do, a spread of 0.08 eV. By axis, it is first reached at 4.71 eV along a, 4.75 eV along b and 4.80 eV along c.", "Up to 12 eV, the mean ε₂, smoothed by 0.1 eV, has 6 peaks, of which the lowest in energy and the most prominent are 4.7 at 5.2 eV, 3.8 at 5.8 eV, 5.2 at 6.3 eV and 1.1 at 9.2 eV.", "The remaining notes are on the crystal's structure and ground state.", "Its volume ends 7% smaller than in the measured structure from which it began. The calculation leaves out thermal and zero-point expansion."]}, "run_times": {"this_property": ["HSE06 single point with band energies (56 atoms, 15 k-points, bands at 7 k-points): 33 s on 16 vCPUs (AMD EPYC).", "r²SCAN+rVV10 single point with independent-particle optics (56 atoms, 32 k-points, 16-point k-mesh for the optics, 244 bands, k·p interpolation between the k-points): 43 s on 16 vCPUs (AMD EPYC).", "r²SCAN+rVV10 single point with independent-particle optics (56 atoms, 32 k-points, 1 k-point for the optics, 85 empty bands): 23 s on 16 vCPUs (AMD EPYC).", "Together these used 26 vCPU-minutes."]}}